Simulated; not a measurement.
{"formula": "LaBO3", "space_group": "P2_1/m", "property": "lattice thermal conductivity", "of": {"temperature_K": 300}, "method": {"name": "the phonons' Boltzmann equation with three-phonon, four-phonon and isotope scattering, and wave-like tunnelling between branches, on forces from r²SCAN", "program": "The DFT code, phono3py 4.13 and FourPhonon 1.3, with our own scripts for the force constants", "known_error": "In our test of r²SCAN near 300 K on 7 crystals with such strongly damped phonons, it was typically a factor of 1.4 from the measured value, and mostly too low."}, "notes": ["The conductivity is a mean over directions, for the perfect lattice as it is at 0 K, whether or not that survives to this temperature.", "The force constants were fitted to the forces in 142 randomly displaced supercells, with Born charges found by perturbation theory with r²SCAN.", "The strongest bonds set the cubic forces' share, which says little of a loosely held atom.", "The carriers' medians are weighted by the heat that each mode carries, and that of the free path needn't be the product of the other two. These medians follow whichever modes still carry the heat, so more scattering can raise them.", "Branches are counted from the lowest at each wavevector.", "The phonons' mesh has 1,287 wavevectors, and a listed mode's share of the heat is that of all its equivalent wavevectors together. The modes nearest Γ also stand for the longer waves that the mesh misses, so their shares, and those of the lowest frequencies, depend on the mesh. The four-phonon rates are sampled at random, so the lifetime and share of a mode that is scattered mostly that way can be far off.", "Tunnelling between branches is in the conductivity, and is left out of the shares of the heat and of the medians.", "The grains' walls are taken to scatter every phonon. The values by axis within one grain have the bulk crystal's tunnelling.", "An element's sites are numbered in the order in which the structure lists them.", "Wavevectors q are in the reciprocal axes of the conventional cell.", "The remaining notes are on the crystal's structure and ground state.", "A real form can lie above another if it is made at high pressure or temperature. DFT can also misrank two forms, as r²SCAN puts rutile above anatase, and hcp Co above bcc.", "The gap in r²SCAN is typically 20 to 30% too narrow, by our tests."], "caution": "Some of these results are doubtful; see the notes after them.", "values": {"conductivity_W_per_m_K": 2.4, "conductivity_by_axis_W_per_m_K": {"a": 2.9, "b": 2.5, "c": 1.8}, "principal_conductivities_W_per_m_K": [1.7, 2.5, 3.1], "isotopically_pure_conductivity_W_per_m_K": 2.5, "conductivity_in_100_nm_grains_W_per_m_K": 2.0, "conductivity_by_axis_within_one_100_nm_grain_W_per_m_K": {"a": 2.3, "b": 2.2, "c": 1.4}, "frequency_below_which_heat_is_carried_in_100_nm_grains_cm-1": {"50%": 76, "90%": 262}, "percent_of_heat_by_the_lowest_three_branches_in_100_nm_grains": 60, "lattice_thermal_diffusivity_mm2_per_s": 1.1, "isochoric_heat_capacity_MJ_per_m3_K": 2.17, "heat_carriers": {"median_free_path_nm": 9.5, "median_speed_km_per_s": 2.7, "median_lifetime_ps": 3.1, "percent_of_heat_capacity_that_carries_half_the_heat": 1.2}, "frequency_below_which_heat_is_carried_cm-1": {"50%": 59, "90%": 235}, "percent_of_heat_by_frequency_cm-1": {"0 to 50": 42, "50 to 100": 27, "100 to 150": 11, "150 to 200": 6, "200 to 250": 5, "250 to 300": 3, "300 to 350": 2, "over 350": 4}, "percent_of_heat_by_branch": {"1": 21, "2": 27, "3": 20, "4": 3, "5": 4, "6": 4, "7 to 30": 20}, "modes_that_carry_the_most_heat": [{"branch": 3, "at": "q = (1/13, 0, 0)", "equivalent_wavevectors": 2, "frequency_cm-1": 42, "speed_km_per_s": 6.6, "lifetime_ps": 26, "percent_of_heat": 5.1}, {"branch": 2, "at": "q = (0, 0, 1/9)", "equivalent_wavevectors": 2, "frequency_cm-1": 15, "speed_km_per_s": 2.5, "lifetime_ps": 110, "percent_of_heat": 2.8}, {"branch": 2, "at": "q = (0, 1/11, 0)", "equivalent_wavevectors": 2, "frequency_cm-1": 22, "speed_km_per_s": 3.8, "lifetime_ps": 38, "percent_of_heat": 2.5}, {"branch": 3, "at": "q = (1/13, 0, −1/9)", "equivalent_wavevectors": 2, "frequency_cm-1": 38, "speed_km_per_s": 5.3, "lifetime_ps": 19, "percent_of_heat": 2.4}, {"branch": 3, "at": "q = (0, 0, 1/9)", "equivalent_wavevectors": 2, "frequency_cm-1": 35, "speed_km_per_s": 6.1, "lifetime_ps": 14, "percent_of_heat": 2.2}, {"branch": 2, "at": "q = (1/13, 0, 0)", "equivalent_wavevectors": 2, "frequency_cm-1": 24, "speed_km_per_s": 3.6, "lifetime_ps": 26, "percent_of_heat": 1.5}, {"branch": 3, "at": "q = (1/13, 1/11, 0)", "equivalent_wavevectors": 4, "frequency_cm-1": 58, "speed_km_per_s": 6.4, "lifetime_ps": 5.0, "percent_of_heat": 1.5}, {"branch": 2, "at": "q = (1/13, 1/11, −1/9)", "equivalent_wavevectors": 4, "frequency_cm-1": 30, "speed_km_per_s": 3.1, "lifetime_ps": 21, "percent_of_heat": 1.5}], "heat_capacity_weighted_anharmonic_linewidth_percent_of_frequency": 5.7, "cubic_forces_at_classical_thermal_displacements_percent_of_harmonic": 14, "four_phonon_percent_of_heat_carrying_phonons_scattering": 19, "tunnelling_percent_of_conductivity": 15}, "structure": {"cell": {"a": 4.188, "b": 5.09, "c": 6.339, "beta": 107.87}, "sites": [["La", "2e", 0.12, 0.25, 0.2756], ["B", "2e", 0.4974, 0.25, 0.753], ["O", "2e", 0.8264, 0.25, 0.8836], ["O", "4f", 0.3421, 0.0173, 0.6721]], "relaxed_in": "r²SCAN", "starting_structure": "a measured one from the Crystallography Open Database"}, "ground_state": {"method": "r²SCAN", "program": "dft", "energy_above_hull_meV_per_atom": 16, "magnetic_order": "none"}, "notes_on_the_results": {"notes": ["The direction of the lowest principal value lies 5° from c.", "The conductivity would be 26% higher without four-phonon scattering, and unchanged in the relaxation-time approximation.", "Our own correction for the longest sound waves, which phono3py's mesh samples poorly, gives 11% of the conductivity.", "Tunnelling isn't calculated again for the mean values without four-phonon scattering, with one isotope of each element and in grains, but is held at 0.36 W/(m K).", "By the fitted force constants, the lowest optical mode at Γ is 87 cm⁻¹, moving the atoms mostly along b, with 71% of its kinetic energy on La and 25% on O (25% on O2); and the lowest mode of the waves that double the cell, at q = (0, 0, 1/2), is 47 cm⁻¹, moving the atoms mostly along a, with 76% of its kinetic energy on La and 20% on O (14% on O2).", "At 300 K its phonons are strongly damped. Heat then also shifts their frequencies, which is left out, and can change the value by a third or more.", "A separate calculation of its harmonic spectrum, by frozen waves, found no imaginary mode at its own wavevectors.", "The remaining notes are on the crystal's structure and ground state.", "The crystal lies 16 meV per atom above another structure of this formula, a measured one (COD 2208746) in space group Pnma."]}, "run_times": {"this_property": ["Drawing of randomly displaced supercells: 2 s on 4 vCPUs (AMD EPYC).", "r²SCAN single point, 144 runs: from 9 s (30 atoms, 6 k-points) to 32 s (50 atoms, 2×2×2 k-mesh) on 4 vCPUs (AMD EPYC), summing to 45 min.", "r²SCAN single point, 2 runs (50 atoms, 12 k-points): 11 to 13 s each on 16 vCPUs (AMD EPYC).", "r²SCAN DFPT permittivity and Born charges with their ground state (10 atoms, 72 k-points, further k-points of its own for the field's response): 8 s on 16 vCPUs (AMD EPYC).", "phono3py and FourPhonon, phonon Boltzmann transport with three-phonon scattering and randomly sampled four-phonon processes, after a fit of force constants to given forces (10 atoms, 1,287 three-phonon q-points): 6.4 min on 16 vCPUs (Intel Xeon).", "Together these used 4.8 vCPU-hours."]}}